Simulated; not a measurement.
{"formula": "Nb7B4C4", "space_group": "Immm", "property": "plasma frequency and Fermi velocity", "method": {"name": "r²SCAN", "program": "The DFT code and BoltzTraP2 26.3.1", "known_error": "In our tests on 28 metals, its plasma frequencies missed the measured ones by 13% in the median and were mostly too high, most of all in the magnets Fe and FeSn, at 1.7 and 2.6 times the measured."}, "notes": ["BoltzTraP2 interpolated the bands from 1587 irreducible k-points. The sums over the Fermi surface are at 300 K, without spin–orbit coupling. The plasma frequency is Drude's, unscreened. All electrons are taken to have one mean free path λ, which isn't calculated. Correlations that make electrons heavier are left out."], "caution": "Some of these results are doubtful; see the notes after them.", "structure": {"cell": {"a": 3.15, "b": 3.224, "c": 32.28}, "sites": [["Nb", "2a", 0, 0, 0], ["Nb", "4j", 0.5, 0, 0.0815], ["Nb", "4j", 0.5, 0, 0.2142], ["Nb", "4j", 0.5, 0, 0.3529], ["B", "4i", 0, 0, 0.4717], ["B", "4j", 0.5, 0, 0.4423], ["C", "4j", 0.5, 0, 0.1473], ["C", "4j", 0.5, 0, 0.2849]], "relaxed_in": "r²SCAN", "starting_structure": "a measured one from the Crystallography Open Database"}, "values": {"plasma_frequency_eV": 3.74, "rms_fermi_velocity_1e5_m_per_s": 5.48, "resistivity_times_mean_free_path_1e-16_ohm_m2": 20.5, "lowest_plasma_frequency_eV": 1.89, "highest_plasma_frequency_eV": 4.51, "resistivity_times_mean_free_path_along_best_axis_1e-16_ohm_m2": 14.2, "resistivity_times_mean_free_path_along_worst_axis_1e-16_ohm_m2": 61.7}, "ground_state": {"method": "r²SCAN", "program": "dft", "energy_above_hull_meV_per_atom": 0, "magnetic_order": "none"}, "notes_on_the_results": {"notes": ["The plasma frequency is 4.51 eV along a, 4.24 along b and 1.89 along c, with a root mean square of 3.74.", "The resistivity times λ is 14.2 × 10⁻¹⁶ Ω m² along a, 16.8 along b and 61.7 along c, with a harmonic mean of 20.5.", "These figures aren't quite converged: between the two densest k-meshes that were used, the lowest, the middle and the highest plasma frequency differ by 0.12, 0.12 and 0.02 eV, and their root mean square by 2%."]}, "run_times": {"this_property": ["r²SCAN single point with band energies, 8 runs (15 atoms, 320 k-points): from 7 s (bands at 242 k-points) to 29 s (bands at 542 k-points) on 16 vCPUs, summing to 2.2 min.", "BoltzTraP2, band interpolation and Boltzmann transport, 4 runs (15 atoms, 9 bands): from 4 s (86 irreducible k-points) to 16 s (1,587 irreducible k-points) on 4 vCPUs (Intel Xeon), summing to 30 s.", "Together these used 37 vCPU-minutes."]}}